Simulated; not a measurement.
{"formula": "NbMo2Cr", "space_group": "F-43m", "property": "magnetic ground state among collinear orders", "method": {"name": "r²SCAN", "program": "dft", "known_error": "On metals of V to Ni other than oxides and halides in our tests, it told rightly whether a magnet has a net moment or is an antiferromagnet in 82 of 96, made strong magnets' net moments 14% too large on average, and gave moments to 13 of 22 that have no magnetic order. Its competing phases and elements may have used any of our builds. Put on one zero, their energies agreed within 0.13 meV per atom in nine of ten, but about one magnetic run in fifty ended in another state."}, "notes": ["The moments are spins alone, and a site's is that within a sphere whose radius is about 0.4 of its atom's shortest bond.", "A label such as Mo1 counts that element's sites, in the structure's order.", "Moments that are too large can reverse the polarisation's sign, as they do in iron.", "r²SCAN puts the magnetic metals Cr, Fe and Co too low in energy beside many of their compounds, so one that has been made can seem unstable, most of all where that element is among its competing phases.", "In our tests r²SCAN made most magnetic metals' net moments too large, a few by over half. A weak moment can be several times too large, and even a large one may not be real."], "caution": "Some of these results are doubtful; see the notes after them.", "structure": {"cell": {"a": 6.249}, "sites": [["Nb", "4a", 0, 0, 0], ["Mo", "4b", 0.5, 0.5, 0.5], ["Mo", "4c", 0.25, 0.25, 0.25], ["Cr", "4d", 0.75, 0.75, 0.75]], "relaxed_in": "r²SCAN", "starting_structure": "a calculated one from the Open Quantum Materials Database"}, "values": {"magnetic_order": "ferromagnetic", "kind_of_order_is_decided_in_this_method": true, "net_moment_μB_per_formula_unit": 0.62, "magnetisation_T": 0.12, "site_moments_μB": {"Nb": -0.28, "Mo1": -0.4, "Mo2": 0.2, "Cr": 1.22}, "spin_polarisation_at_fermi_level_percent": -26, "list_of_orders": [{"order": "parallel spins", "energy_meV_per_magnetic_atom": 0}, {"order": "spins opposed in 1/4 of the Cr–Cr pairs at 4.42 Å (0.6 μB on Cr)", "energy_meV_per_magnetic_atom": 20}, {"order": "no moments", "energy_meV_per_magnetic_atom": 21}, {"order": "spins opposed in 2/3 of the Cr–Cr pairs at 4.42 Å (0.3 μB on Cr)", "energy_meV_per_magnetic_atom": 21}]}, "ground_state": {"method": "r²SCAN", "program": "dft", "energy_above_hull_meV_per_atom": 148}, "notes_on_the_results": {"notes": ["By their coarse meshes of k-points, the list's energies can be several meV off.", "The polarisation is averaged over about 0.1 eV, and is negative since it favours the minority spin.", "The opposed moments on Nb and Mo are too small to count in the order's name, and over 0.5 μB they would make it ferrimagnetic.", "This is the lowest state found from ten collinear starts. The list's distances and energies, per Cr, are from rougher runs with fewer k-points, on the structure relaxed from parallel spins. With the two compared states relaxed and with the full k-points, the best other state lies 19.6 meV per Cr higher."]}}